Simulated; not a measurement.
{"formula": "C6H8CoO4", "space_group": "C2/c", "property": "orbital make-up of the electronic states", "method": {"name": "r²SCAN+rVV10, with Löwdin's projections of the states", "program": "our DFT code", "known_error": "In our tests on 61 crystals, our DFT code and VASP agreed within 0.05 eV on a centre and 1 point on a share nine times in ten, but another choice of orbitals often changes a share by 10 to 60% of itself, and typically moves a centre by 0.1 eV, or by 0.3 for an early metal's d and 0.7 for a metal's p."}, "notes": ["Our DFT code projects the states on free atoms' orbitals, made orthogonal by Löwdin's method, and our own script averages over energy, so counts and shares are approximate.", "The remaining notes are on the crystal's structure and ground state.", "Without a U, the gap in r²SCAN+rVV10 of a compound with moments on an open d shell can be several times too narrow.", "r²SCAN+rVV10 can choose the wrong magnetic order, or give one to a crystal that really has none."], "caution": "The crystal's structure or ground state is in some doubt; see the notes after the results.", "values": {"filled_shells": null, "shares_of_the_band_edges_percent": null}, "structure": {"cell": {"a": 13.325, "b": 11.47, "c": 4.673, "beta": 109.17}, "sites": [["Co", "4e", 0, 0.0685, 0.25], ["H", "8f", 0.0775, 0.3452, 0.1387], ["H", "8f", 0.1156, 0.395, 0.8295], ["H", "8f", 0.1992, 0.4202, 0.2073], ["H", "8f", 0.2287, 0.2047, 0.2817], ["C", "8f", 0.1258, 0.1562, 0.8491], ["C", "8f", 0.1447, 0.3578, 0.0572], ["C", "8f", 0.2018, 0.2422, 0.0545], ["O", "8f", 0.099, 0.0672, 0.9729], ["O", "8f", 0.0936, 0.1755, 0.5695]], "relaxed_in": "r²SCAN+rVV10", "starting_structure": "a measured one from the Crystallography Open Database"}, "ground_state": {"method": "r²SCAN+rVV10", "program": "our DFT code", "energy_above_hull_meV_per_atom": 110, "magnetic_order": "ferromagnetic", "kind_of_order_is_decided_in_this_method": false}, "notes_on_the_results": {"notes": ["A run for this analysis departs from the ground state's: the gap between the same k-points is 0.26 eV in place of 1.39. So one of the two isn't converged, or they are in different states. For that reason its figures, which follow, don't count as the crystal's values. Filled states per atom, of the shells that this analysis covers, with their centre, and in brackets their mean energies around the 10% and the 90% mark: Co 3d, 7.2 electrons at −2.34 eV (−5.32 to −0.29); H 1s, 0.6 electrons at −5.30 eV (−8.37 to −3.67); C 2p, 2.5 electrons at −5.80 eV (−8.61 to −3.52); O 2p, 4.7 electrons at −5.22 eV (−9.13 to −2.25). Energies are from the valence-band top, and states are counted down to −12 eV. A shell may have gaps between its marks, and a little weight in a distant band can pull either one far out.", "A run for this analysis departs from the ground state's: the gap between the same k-points is 0.26 eV in place of 1.39. So one of the two isn't converged, or they are in different states. For that reason its figures, which follow, don't count as the crystal's values. States within 0.3 eV of the valence-band top: 89% Co 3d, 8% O 2p and 1% C 2p. The highest filled state itself is 90% Co 3d and 9% O 2p. States within 0.3 eV of the conduction-band bottom: 88% Co 3d, 10% O 2p and 1% C 2p. The lowest empty state itself is 87% Co 3d, 10% O 2p and 1% C 2p. The analysis covers only Co 3d, H 1s, C 2p and O 2p, so any other shell, such as the s of Co, counts among the other orbitals, however large its part. The other spin's edge lies 0.63 eV below the top and 2.02 eV above the bottom. The top and the bottom have the same spin.", "The remaining notes are on the crystal's structure and ground state.", "The magnetic order is undecided, since the lowest states are too close to rank with confidence."]}, "run_times": {"this_property": ["Our DFT code, r²SCAN+rVV10 single point with density of states, 2 runs (38 atoms, 637-point k-mesh for the density of states, spin-polarised): 1.7 min (54 k-points) and 2.0 min (128 k-points) on 16 vCPUs (AMD EPYC)."]}}